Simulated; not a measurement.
{"formula": "HfZrMn4", "space_group": "R3m", "property": "magnetic ground state among collinear orders", "method": {"name": "r²SCAN", "program": "dft", "known_error": "On metals of V to Ni other than oxides and halides in our tests, it told rightly whether a magnet has a net moment or is an antiferromagnet in 82 of 96, made strong magnets' net moments 14% too large on average, and gave moments to 13 of 22 that have no magnetic order. Its competing phases and elements may have used any of our builds. Put on one zero, their energies agreed within 0.13 meV per atom in nine of ten, but about one magnetic run in fifty ended in another state."}, "notes": ["The moments are spins alone, and a site's is that within a sphere whose radius is about 0.4 of its atom's shortest bond.", "A label such as Mn1 counts that element's sites, in the structure's order.", "The values with spin–orbit coupling rest on a further run, with no atom moved and the spins started along c. All the others leave it out.", "The polarisation is averaged over about 0.1 eV.", "Moments that are too large can reverse the polarisation's sign, as they do in iron.", "In our tests r²SCAN made most magnetic metals' net moments too large, a few by over half. A weak moment can be several times too large, and even a large one may not be real.", "r²SCAN's large moments on Mn made several metals' volumes over 5% too large in our tests."], "caution": "Some of these results are doubtful; see the notes after them.", "structure": {"cell": {"a": 5.247, "c": 12.162}, "sites": [["Hf", "3a", 0, 0, 0], ["Zr", "3a", 0, 0, 0.2512], ["Mn", "3a", 0, 0, 0.6262], ["Mn", "9b", 0.1669, 0.8331, 0.4592]], "relaxed_in": "r²SCAN", "starting_structure": "a calculated one from the Open Quantum Materials Database"}, "values": {"magnetic_order": "ferrimagnetic", "kind_of_order_is_decided_in_this_method": true, "net_moment_μB_per_formula_unit": 4.38, "magnetisation_T": 0.53, "site_moments_μB": {"Hf": -0.49, "Zr": -0.58, "Mn1": -3.03, "Mn2": 3.07}, "spin_polarisation_at_fermi_level_percent": 23, "with_spin_orbit": {"sizes_of_spin_moments_μB": {"Hf": 0.49, "Zr": 0.58, "Mn": 3.05}, "net_spin_moment_μB_per_formula_unit": 4.35}, "without_it_on_the_same_k_points": {"sizes_of_spin_moments_μB": {"Hf": 0.49, "Zr": 0.58, "Mn": 3.05}, "net_spin_moment_μB_per_formula_unit": 4.33}, "list_of_orders": [{"order": "spins opposed in 2/3 of the Mn–Mn pairs at 2.58 Å and 2/3 at 4.46 Å", "energy_meV_per_magnetic_atom": -71}, {"order": "the ground state's order (spins opposed in half of the Mn–Mn pairs at 2.58 Å and half at 4.46 Å)", "energy_meV_per_magnetic_atom": -70}, {"order": "spins opposed in 2/3 of the Mn–Mn pairs at 2.58 Å and 1/3 at 4.46 Å", "energy_meV_per_magnetic_atom": -59}, {"order": "spins opposed in 1/3 of the Mn–Mn pairs at 2.58 Å and 2/3 at 4.46 Å", "energy_meV_per_magnetic_atom": -27}, {"order": "parallel spins on Mn with Hf and Zr opposed", "energy_meV_per_magnetic_atom": 0}]}, "ground_state": {"method": "r²SCAN", "program": "dft", "energy_above_hull_meV_per_atom": 41}, "notes_on_the_results": {"notes": ["By their coarse meshes of k-points, the list's energies can be several meV off.", "The crystal's relaxation began in space group F-43m with 6 atoms in the primitive cell, and didn't keep that symmetry.", "Spins are opposed in all of the Mn1–Mn2 pairs at 2.53 Å and in none of the Mn2–Mn2 pairs at 2.62 Å.", "This is the lowest state found from 25 collinear starts. The list's distances and energies, per Mn, are from rougher runs with fewer k-points, on one structure from earlier in the search, far from the final one. With the two compared states relaxed and with the full k-points, this state lies 199 meV per Mn below the state that parallel spins led to. The order that is lowest in the list ends 17.6 meV per Mn above this one. Some spins of a parallel start turned over by themselves, so there is no relaxed parallel state to compare with.", "This order ends lower than in the list, after a relaxation that strains the crystal by up to 3.7%."]}}